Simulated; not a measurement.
{"subject": "Segregation of Ni in place of Al to the Σ7 (321)[-111] symmetric tilt boundary of RuAl (CsCl type)", "series": ["Guests in place of Al at the Σ7 (321)[-111] symmetric tilt boundary of RuAl (CsCl type), in which the guest changes", "Ni in place of Al at the grain boundaries of RuAl (CsCl type), in which the boundary changes"], "method": "Plane-wave PAW r²SCAN, at a cutoff of 480 eV, with no spin–orbit coupling, zero-point energy or entropy. The periodic cell has 180 sites and one guest for every 1.00 nm² of the boundary, 9.4 Å from its images. Its size is fixed, and its second boundary, whose atoms are held, is 12.2 Å away. The learned potential PET-MAD proposed forms at the boundary from 52 starts. r²SCAN relaxed 7 of those forms, mostly the likeliest to be lowest. The perfect crystal, in a cell of 128 sites, was searched likewise. Throughout, the perfect crystal included, the guest replaces one Al atom. It may prefer another sort of site, which isn't compared here. A guest beside a vacancy wasn't tried, and a large one may lie lower there. Relaxations ran to 0.015 eV/Å, looser than the program's default, on 4 k-points with a Gaussian smearing of 0.25 eV. Each energy is a single point on 23 k-points, at a smearing of 0.15 eV, with a search for lower electronic states, extrapolated to no smearing. In those the program solves a few k-points and interpolates to the rest, which isn't its default, and the search's trials take a coarser mesh. The other cells' meshes are about as dense. The other methods are such single points on r²SCAN's lowest structures, scaled to their own volume of RuAl: PBEsol (360 eV, lengths × 0.9975) and RPBE (360 eV, lengths × 1.0131). Neighbours are an element's atoms up to 1.25 times as far as its nearest. A segregation energy is a form's energy less that of the guest's lowest form in the perfect crystal, so a negative one means that the boundary binds it. Whether the guest would dissolve or precipitate isn't tested.", "known_errors": "In our tests on 6 cases in conducting compounds, twice the area moved the lowest segregation energy by 0.03 eV on average (3% of the mean size, and at most 0.05 eV), and the change in the work of separation by 0.02 eV on average (2% of the mean size, and at most 0.03 eV). Harder searches on other potentials found a form over 0.05 eV lower, in the bulk or at the boundary, in 1 of 20 random cases, and on the faces in 1 of 20. The wider cells were of NiAl, RuAl and TiN, the searches were in those, ZrN and TaN, and neither had a silicide or an antisite.", "lab_check": "Too few measurements could be compared to pass or fail our segregation energies in conducting compounds. Against the only one, a loosely measured free energy in NiAl, r²SCAN bound the guest too strongly, by 438% of the measured size.", "clean_boundary": {"method": "r²SCAN", "crystal": "CsCl type", "sigma": 7, "disorientation_deg": 38.21, "energy_J_m2": 1.542, "excess_volume_A": 0.24, "work_of_separation_J_m2": 3.82, "roomiest_hole_radius_A": 1.94, "roomiest_hole_radius_in_the_bulk_A": 1.67, "repeat_in_coincidence_cells": 1, "found_by": "A search of 764 trials on interatomic potentials, ranked by the learned PET-MAD, varied the grains' slide, the boundary's number of atoms and its repeat, at the crystal's composition. r²SCAN relaxed the lowest candidates, and this is the lowest of those that ended soundly, or the simplest that ties with it."}, "in_the_perfect_crystal": [{"form": "in place of Al", "r²SCAN": {"site_without_the_guest": {"neighbours": "8 Ru at a mean 2.58 Å and 6 Al at a mean 2.98 Å", "Voronoi_volume_A3": 13.3}, "guest_to_neighbours_A": {"Ru": [2.54, 2.54, 2.54, 2.54, 2.54, 2.54, 2.55, 2.55], "Al": [2.99, 2.99, 2.99, 2.99, 2.99, 2.99]}, "guest_Voronoi_volume_A3": 12.8, "largest_move_of_the_host_A": 0.04, "guest_Bader_charge_e": 0.06, "guest_Hirshfeld_moment_muB": 0.0}, "PBEsol": {"guest_Hirshfeld_moment_muB": 0.0}, "RPBE": {"guest_Hirshfeld_moment_muB": 0.0}}], "at_the_boundary": [{"form": "in place of Al, 1.5 Å from the plane", "such_places_per_nm2": 3.0, "r²SCAN": {"site_without_the_guest": {"neighbours": "7 Ru at a mean 2.58 Å and 6 Al at a mean 2.93 Å", "Voronoi_volume_A3": 13.6}, "guest_to_neighbours_A": {"Ru": [2.49, 2.51, 2.54, 2.55, 2.57, 2.63, 2.7], "Al": [2.59, 2.79, 2.87, 2.9, 3.0]}, "guest_Voronoi_volume_A3": 13.2, "largest_move_of_the_host_A": 0.12, "guest_Bader_charge_e": -0.12, "guest_Hirshfeld_moment_muB": 0.0, "segregation_energy_eV": -0.27}, "PBEsol": {"guest_Hirshfeld_moment_muB": 0.0}, "RPBE": {"guest_Hirshfeld_moment_muB": 0.0}}, {"form": "in place of Al, on the plane (the tightest site)", "such_places_per_nm2": 3.0, "r²SCAN": {"site_without_the_guest": {"neighbours": "7 Ru at a mean 2.50 Å and 5 Al at a mean 2.90 Å", "Voronoi_volume_A3": 12.8}, "guest_to_neighbours_A": {"Ru": [2.39, 2.42, 2.46, 2.48, 2.49, 2.51, 2.56], "Al": [2.67, 2.88, 2.88, 2.95, 2.95]}, "guest_Voronoi_volume_A3": 12.4, "largest_move_of_the_host_A": 0.15, "guest_Bader_charge_e": -0.14, "guest_Hirshfeld_moment_muB": 0.0, "segregation_energy_eV": -0.26}}, {"form": "in place of Al, 1.3 Å from the plane", "such_places_per_nm2": 3.0, "r²SCAN": {"site_without_the_guest": {"neighbours": "7 Ru at a mean 2.57 Å and 6 Al at a mean 2.98 Å", "Voronoi_volume_A3": 13.7}, "guest_to_neighbours_A": {"Ru": [2.49, 2.53, 2.53, 2.56, 2.56, 2.63, 2.65], "Al": [2.59, 2.86, 2.89, 2.92, 3.0]}, "guest_Voronoi_volume_A3": 13.2, "largest_move_of_the_host_A": 0.15, "guest_Bader_charge_e": -0.12, "guest_Hirshfeld_moment_muB": 0.0, "segregation_energy_eV": -0.22}}, {"form": "in place of Al, 2.2 Å from the plane", "such_places_per_nm2": 3.0, "r²SCAN": {"site_without_the_guest": {"neighbours": "7 Ru at a mean 2.55 Å and 5 Al at a mean 2.89 Å", "Voronoi_volume_A3": 13.4}, "guest_to_neighbours_A": {"Ru": [2.44, 2.48, 2.52, 2.52, 2.57, 2.6, 2.64], "Al": [2.6, 2.68, 2.9, 3.05, 3.24]}, "guest_Voronoi_volume_A3": 13.1, "largest_move_of_the_host_A": 0.09, "guest_Bader_charge_e": -0.11, "guest_Hirshfeld_moment_muB": 0.06, "segregation_energy_eV": -0.19}}, {"form": "in place of Al, 2.3 Å from the plane", "such_places_per_nm2": 3.0, "r²SCAN": {"site_without_the_guest": {"neighbours": "8 Ru at a mean 2.61 Å and 6 Al at a mean 2.98 Å", "Voronoi_volume_A3": 13.4}, "guest_to_neighbours_A": {"Ru": [2.45, 2.51, 2.53, 2.53, 2.56, 2.59, 2.65, 2.96], "Al": [2.68, 2.72, 2.9, 3.04, 3.21]}, "guest_Voronoi_volume_A3": 13.1, "largest_move_of_the_host_A": 0.18, "guest_Bader_charge_e": -0.04, "guest_Hirshfeld_moment_muB": 0.0, "segregation_energy_eV": -0.14}}, {"form": "in place of Al, 2.8 Å from the plane", "such_places_per_nm2": 3.0, "r²SCAN": {"site_without_the_guest": {"neighbours": "8 Ru at a mean 2.65 Å and 5 Al at a mean 2.95 Å", "Voronoi_volume_A3": 14.1}, "guest_to_neighbours_A": {"Ru": [2.5, 2.53, 2.56, 2.57, 2.57, 2.58, 2.59, 2.99], "Al": [2.67, 2.83, 2.98, 3.12, 3.14]}, "guest_Voronoi_volume_A3": 13.5, "largest_move_of_the_host_A": 0.11, "guest_Bader_charge_e": -0.01, "guest_Hirshfeld_moment_muB": 0.0, "segregation_energy_eV": -0.03}}, {"form": "in place of Al, 0.3 Å from the plane (the roomiest site)", "such_places_per_nm2": 3.0, "r²SCAN": {"site_without_the_guest": {"neighbours": "8 Ru at a mean 2.71 Å and 6 Al at a mean 3.19 Å", "Voronoi_volume_A3": 15.3}, "guest_to_neighbours_A": {"Ru": [2.53, 2.54, 2.55, 2.55, 2.6, 2.78, 2.9, 3.01, 3.17], "Al": [2.89, 2.94, 3.07, 3.36, 3.38, 3.53]}, "guest_Voronoi_volume_A3": 14.9, "largest_move_of_the_host_A": 0.14, "guest_Bader_charge_e": 0.06, "guest_Hirshfeld_moment_muB": 0.55, "segregation_energy_eV": 0.09}}], "lowest_form": {"segregation_energy_eV": {"r²SCAN": -0.27, "PBEsol": -0.32, "RPBE": -0.29}, "agreement": "The methods agree on the sign. In r²SCAN, PBEsol and RPBE the boundary binds the guest. They span 0.05 eV, or 16% of the largest."}, "structure": {"about": "The lowest form at the boundary, relaxed in r²SCAN, in Å, from the guest outwards. The boundary is normal to z.", "cell": [[8.611, -6.444, 0.0], [6.889, 6.444, 0.0], [0.0, 0.0, 24.395]], "atoms": "Ni 0.00 0.00 0.00; Ru 0.88 1.75 -1.53; Ru -0.94 -1.92 1.31; Ru 2.54 0.01 -0.07; Ru -2.55 0.01 -0.03; Ru -0.91 -0.55 -2.34; Al -0.12 0.13 2.58; Ru 0.66 -2.39 -0.88; Ru -1.02 2.17 1.24; Al 1.66 -1.85 1.26; Al 1.57 2.10 1.16; Al -1.69 1.79 -1.55; Al 1.64 -0.57 -2.44; Al -1.94 -2.44 -0.92; Ru 2.49 0.09 2.57; Ru -2.69 0.08 2.57; Al -0.20 4.03 -0.93; Ru 0.59 -2.29 3.40; Al 3.24 -2.43 -0.93; Al -0.05 1.28 -3.96; Al -3.49 -1.89 1.28; Al 3.47 1.77 -1.60; Al -3.53 -0.58 -2.42; Al -3.57 2.14 1.16; Al -0.12 -2.86 -3.29; Al -0.12 -4.31 1.16; Ru 0.79 1.91 4.06; Al -2.02 -2.29 3.52; Ru 2.39 3.98 -0.86; Ru 0.78 4.53 1.32; Ru 4.22 -1.89 1.30; Ru 4.18 2.14 1.21; Al -1.78 1.88 4.11; Ru 2.52 1.29 -3.98; Ru -4.30 1.76 -1.53; Ru 4.23 -0.56 -2.42; Ru -0.96 3.57 -3.25; Ru -2.64 1.28 -3.96; Ru -2.75 4.02 -0.86; Ru 0.76 -1.02 -4.81; Ru -0.85 -4.66 -1.55; Ru 2.48 -2.88 -3.25; Ru -1.00 -0.42 4.95; Al -1.77 4.58 1.28; Ru 2.46 -4.27 1.22; Ru -2.69 -2.86 -3.26; Al 1.61 3.59 -3.29; Al 5.14 0.00 -0.11; Al -5.21 -0.02 -0.11; Al 1.74 -4.67 -1.58; Al -1.81 -1.02 -4.80; Al 1.56 -0.42 4.98; Al 3.15 -2.29 3.51; Al -0.30 4.16 3.53; Al 3.38 1.89 4.12; Al 5.05 0.11 2.66; Al -5.30 0.12 2.66; Al 3.36 -1.02 -4.81; Al -3.56 3.58 -3.27; Ru -2.85 4.14 3.42; Ru -4.57 -2.29 3.43; Ru -0.93 -4.54 4.07; Al -3.60 -0.43 4.99; Ru -4.36 1.91 4.07; Al 1.66 -4.55 4.12; Al -0.20 -2.73 5.83; Ru -0.92 0.84 -6.36; Ru 4.16 -0.42 4.97; Ru 0.74 3.12 -5.65; Ru 0.80 -5.16 -3.98; Ru -6.10 -0.56 -2.42; Ru -4.39 -1.02 -4.81; Al 5.12 1.29 -3.97; Al 1.67 0.82 -6.34; Ru -0.98 -3.33 -5.65; Al -0.12 1.42 6.51; Al -5.21 1.29 -3.96; Al -1.86 3.11 -5.66; Al 1.59 -3.33 -5.66; Ru 2.39 -2.74 5.81; Ru 0.77 -6.35 2.57; Ru -1.05 3.70 5.82; Ru -2.77 -2.74 5.81; Al 1.52 3.71 5.84; Ru 2.44 1.42 6.53; Ru -2.72 1.42 6.53; Al 6.80 -0.57 -2.43; Al -0.09 5.42 -4.82; Al 3.31 3.11 -5.67; Al -3.49 0.83 -6.34; Al -0.10 -1.49 -7.20; Ru 0.70 -0.88 7.36; Al -1.88 -0.87 7.36; Ru 4.25 0.84 -6.37; Ru 5.94 -1.02 -4.81; Ru 7.73 0.01 -0.04; Ru 2.47 -1.49 -7.21; Ru 4.19 -3.33 -5.64; Al -3.64 3.72 5.83; Ru -2.69 -1.49 -7.21; Ru -6.17 -0.42 4.98; Al 3.28 -0.88 7.37; Ru 0.72 -5.02 6.53; Al 5.04 1.43 6.52; Al 6.73 -0.43 4.99; Al -0.05 -5.62 -6.34; Al -0.19 2.65 -8.07; Al -5.29 1.43 6.52; Ru -4.47 -0.88 7.37; Ru -0.97 4.95 -7.21; Ru 0.88 0.36 -8.76; Al -1.67 0.36 -8.65; Ru -6.08 0.84 -6.37; Ru 0.67 3.26 8.21; Ru -1.05 -3.18 8.20; Ru 2.39 2.62 -8.12; Al 5.07 -1.49 -7.19; Al 1.52 -3.19 8.21; Ru -2.78 2.62 -8.12; Ru 0.67 -3.83 -8.12; Ru -1.00 0.98 8.93; Al -5.26 -1.49 -7.20; Al -1.92 3.26 8.21; Al 1.58 0.97 8.92; Al -1.91 -3.80 -8.07; Al -0.16 5.57 7.37; Al 3.50 0.36 -8.65; Al 3.24 3.26 8.21; Ru 5.87 -0.88 7.37; Al 3.25 -3.80 -8.07; Al -3.58 0.97 8.92; Ru 4.12 -3.18 8.21; Ru -4.28 0.36 -8.76; Al -0.16 -1.32 9.75; Ru -1.01 -2.00 -9.63; Al 1.61 -2.04 -9.54; Ru 4.16 0.98 8.93; Ru 2.41 -1.33 9.75; Ru -2.76 -1.33 9.75; Al -3.56 -2.04 -9.54; Al -0.14 -5.47 8.92; Ru 0.72 4.44 -9.63; Ru 6.05 0.36 -8.76; Al -1.84 4.40 -9.54; Ru 4.16 -2.00 -9.63; Ru -6.17 0.98 8.93; Al -0.23 0.01 -10.91; Al -0.25 2.79 10.61; Al -6.83 0.36 -8.65; Al 5.00 -1.32 9.76; Ru -1.03 5.11 9.76; Ru 2.39 0.05 -10.85; Al -5.33 -1.32 9.76; Ru -2.78 0.05 -10.85; Ru 2.35 2.80 10.63; Ru 0.62 -3.65 10.63; Ru -1.01 2.40 -11.02; Ru -2.82 2.80 10.63; Ru 0.76 0.55 11.34; Al -1.97 -3.66 10.61; Al -1.80 0.53 11.26; Al 1.57 2.44 -11.15; Al 3.19 -3.66 10.61; Al 3.36 0.54 11.26; Al -0.15 -4.00 -11.15; Al -3.60 2.44 -11.15; Al 4.94 0.01 -10.91; Ru 2.43 -4.04 -11.02; Ru 4.16 2.40 -11.02; Al -5.39 0.01 -10.91; Ru -4.41 0.55 11.34; Al 1.51 -1.85 12.08; Ru -1.11 -1.86 12.15; Al -3.66 -1.85 12.08; Ru 5.93 0.55 11.34; Ru 4.06 -1.86 12.15; Ru 0.62 4.58 12.15; Al -1.94 4.60 12.08; Ru 7.56 0.05 -10.85; Al -6.97 0.54 11.26"}, "run_times": ["relaxations with the learned potential PET-MAD, which propose the guest's sites, 2 runs (128 to 180 atoms): 35 to 235 s each on 16 vCPUs (AMD EPYC, Intel Xeon).", "r²SCAN relaxation, 4 runs (128 to 180 atoms): 106 to 849 s each on 8 vCPUs (AMD EPYC, Intel Xeon, Intel Xeon Platinum 8488C).", "r²SCAN single point, with a search for lower electronic states, in the DFT code (128 atoms): 36 s on one H200.", "r²SCAN single point, with a search for lower electronic states, in the DFT code, 2 runs (128 to 180 atoms): 771 to 1,239 s each on 16 vCPUs (AMD EPYC, Intel Xeon).", "PBEsol stresses of the perfect crystal, for its lattice, in the DFT code (2 atoms): 5 s on 16 vCPUs (AMD EPYC).", "PBEsol single point, with a search for lower electronic states, in the DFT code, 2 runs (128 atoms): 79 to 164 s each on 16 vCPUs (Intel Xeon).", "RPBE stresses of the perfect crystal, for its lattice, in the DFT code (2 atoms): 5 s on 16 vCPUs (AMD EPYC).", "RPBE single point, with a search for lower electronic states, in the DFT code, 2 runs (128 atoms): 94 to 144 s each on 16 vCPUs (AMD EPYC, Intel Xeon).", "r²SCAN relaxation, 7 runs (180 atoms): 403 to 1,185 s each on 16 vCPUs (AMD EPYC, AMD EPYC 9755, Intel Xeon).", "r²SCAN single point, with a search for lower electronic states, in the DFT code, 7 runs (180 atoms): 48 to 98 s each on one H100.", "PBEsol single point, with a search for lower electronic states, in the DFT code, 2 runs (180 atoms): 21 to 22 s each on one H100.", "RPBE single point, with a search for lower electronic states, in the DFT code, 2 runs (180 atoms): 22 to 25 s each on one H100."]}